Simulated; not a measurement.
{"formula": "CdS", "space_group": "F-43m", "property": "sound and Debye temperature", "units": {"Debye temperature": "K", "longitudinal speed of sound": "km/s", "transverse speed of sound": "km/s"}, "notes": ["The starting structure is a measured one from the Crystallography Open Database, with 2 atoms in the primitive cell.", "A method without structure_from relaxed the crystal itself. Its time sums all of its runs on this crystal, with any search of magnetic orders. A method with structure_from starts from that ground state, whose runs its time leaves out, and so does one with relaxed_again_from, which then relaxes the crystal by its own method. Runs on elements and free atoms, which many crystals share, are mostly left out too. Machines differ, so like runs' times can differ severalfold. K-points are counted before symmetry."], "calculated": {"the local density approximation": [{"method": "LDA, from the elastic constants", "program": "our DFT code", "structure_from": "LDA", "calculation": "Christoffel's equation for sound", "values": {"longitudinal speed of sound": 4.29, "transverse speed of sound": 1.92, "Debye temperature": 221}, "vCPU_hours": 0.036, "longest_run": "Our DFT code, LDA relaxation in a fixed cell for the elastic constants (2 atoms, 10×10×10 k-mesh, 3 steps): 16 s on 4 vCPUs (Intel Xeon)"}], "GGAs": [{"method": "AM05, from the elastic constants", "program": "VASP 6.6.1", "structure_from": "AM05", "calculation": "Christoffel's equation for sound", "values": {"longitudinal speed of sound": 4.16, "transverse speed of sound": 1.98, "Debye temperature": 224}}, {"method": "BLYP, from the elastic constants", "program": "our DFT code", "structure_from": "BLYP", "calculation": "Christoffel's equation for sound", "values": {"longitudinal speed of sound": 4.01, "transverse speed of sound": 2.02, "Debye temperature": 221}, "vCPU_hours": 0.031, "longest_run": "Our DFT code, BLYP relaxation in a fixed cell for the elastic constants (2 atoms, 1,024 k-points, 3 steps): 15 s on 4 vCPUs (Intel Xeon)"}, {"method": "PBE, from the elastic constants", "program": "our DFT code", "structure_from": "PBE", "calculation": "Christoffel's equation for sound", "values": {"longitudinal speed of sound": 4.08, "transverse speed of sound": 1.95, "Debye temperature": 217}, "vCPU_hours": 0.017, "longest_run": "Our DFT code, PBE relaxation in a fixed cell for the elastic constants (2 atoms, 7×7×7 k-mesh, 3 steps): 8 s on 4 vCPUs (Intel Xeon)"}, {"method": "PBEsol, from the elastic constants", "program": "our DFT code", "structure_from": "PBEsol", "calculation": "Christoffel's equation for sound", "values": {"longitudinal speed of sound": 4.18, "transverse speed of sound": 1.91, "Debye temperature": 217}, "vCPU_hours": 0.021, "longest_run": "Our DFT code, PBEsol relaxation in a fixed cell for the elastic constants (2 atoms, 7×7×7 k-mesh, 3 steps): 10 s on 4 vCPUs (Intel Xeon)"}, {"method": "revPBE, from the elastic constants", "program": "our DFT code", "structure_from": "revPBE", "calculation": "Christoffel's equation for sound", "values": {"longitudinal speed of sound": 4.01, "transverse speed of sound": 1.98, "Debye temperature": 218}, "vCPU_hours": 0.022, "longest_run": "Our DFT code, revPBE relaxation in a fixed cell for the elastic constants (2 atoms, 7×7×7 k-mesh, 3 steps): 10 s on 4 vCPUs (Intel Xeon)"}, {"method": "RPBE, from the elastic constants", "program": "our DFT code", "structure_from": "RPBE", "calculation": "Christoffel's equation for sound", "values": {"longitudinal speed of sound": 3.98, "transverse speed of sound": 1.99, "Debye temperature": 218}, "vCPU_hours": 0.018, "longest_run": "Our DFT code, RPBE relaxation in a fixed cell for the elastic constants (2 atoms, 7×7×7 k-mesh, 3 steps): 9 s on 4 vCPUs (Intel Xeon)"}], "GGAs with dispersion forces": [{"method": "BEEF-vdW, from the elastic constants", "program": "VASP 6.6.1", "structure_from": "BEEF-vdW", "calculation": "Christoffel's equation for sound", "values": {"longitudinal speed of sound": 3.98, "transverse speed of sound": 1.9, "Debye temperature": 210}}, {"method": "optB86b-vdW, from the elastic constants", "program": "VASP 6.6.1", "structure_from": "optB86b-vdW", "calculation": "Christoffel's equation for sound", "values": {"longitudinal speed of sound": 4.1, "transverse speed of sound": 1.81, "Debye temperature": 205}}, {"method": "optB88-vdW, from the elastic constants", "program": "VASP 6.6.1", "structure_from": "optB88-vdW", "calculation": "Christoffel's equation for sound", "values": {"longitudinal speed of sound": 4.08, "transverse speed of sound": 1.84, "Debye temperature": 206}}, {"method": "PBE+D3, from the elastic constants", "program": "our DFT code", "structure_from": "PBE+D3", "calculation": "Christoffel's equation for sound", "values": {"longitudinal speed of sound": 4.09, "transverse speed of sound": 1.83, "Debye temperature": 206}, "vCPU_hours": 0.014, "longest_run": "Our DFT code, PBE+D3 relaxation in a fixed cell for the elastic constants (2 atoms, 7×7×7 k-mesh, 3 steps): 7 s on 4 vCPUs (Intel Xeon)"}, {"method": "rev-vdW-DF2, from the elastic constants", "program": "VASP 6.6.1", "structure_from": "rev-vdW-DF2", "calculation": "Christoffel's equation for sound", "values": {"longitudinal speed of sound": 4.08, "transverse speed of sound": 1.85, "Debye temperature": 208}}, {"method": "revPBE+D3, from the elastic constants", "program": "our DFT code", "structure_from": "revPBE+D3", "calculation": "Christoffel's equation for sound", "values": {"longitudinal speed of sound": 4.0, "transverse speed of sound": 1.7, "Debye temperature": 193}, "vCPU_hours": 0.02, "longest_run": "Our DFT code, revPBE+D3 relaxation in a fixed cell for the elastic constants (2 atoms, 7×7×7 k-mesh, 3 steps): 9 s on 4 vCPUs (Intel Xeon)"}, {"method": "rVV10, from the elastic constants", "program": "VASP 6.6.1", "structure_from": "rVV10", "calculation": "Christoffel's equation for sound", "values": {"longitudinal speed of sound": 4.06, "transverse speed of sound": 1.82, "Debye temperature": 203}}, {"method": "vdW-DF-cx, from the elastic constants", "program": "VASP 6.6.1", "structure_from": "vdW-DF-cx", "calculation": "Christoffel's equation for sound", "values": {"longitudinal speed of sound": 4.1, "transverse speed of sound": 1.81, "Debye temperature": 205}}, {"method": "vdW-DF2, from the elastic constants", "program": "VASP 6.6.1", "structure_from": "vdW-DF2", "calculation": "Christoffel's equation for sound", "values": {"longitudinal speed of sound": 3.93, "transverse speed of sound": 1.88, "Debye temperature": 205}}, {"method": "vdW-DF3-opt2, from the elastic constants", "program": "VASP 6.6.1", "structure_from": "vdW-DF3-opt2", "calculation": "Christoffel's equation for sound", "values": {"longitudinal speed of sound": 4.1, "transverse speed of sound": 1.84, "Debye temperature": 207}}], "meta-GGAs": [{"method": "LAK, from the elastic constants", "program": "VASP 6.6.1", "structure_from": "LAK", "calculation": "Christoffel's equation for sound", "values": {"longitudinal speed of sound": 4.28, "transverse speed of sound": 2.03, "Debye temperature": 225}}, {"method": "MS2, from the elastic constants", "program": "VASP 6.6.1", "structure_from": "MS2", "calculation": "Christoffel's equation for sound", "values": {"longitudinal speed of sound": 4.18, "transverse speed of sound": 1.89, "Debye temperature": 213}}, {"method": "OFR2, from the elastic constants", "program": "VASP 6.6.1", "structure_from": "OFR2", "calculation": "Christoffel's equation for sound", "values": {"longitudinal speed of sound": 4.18, "transverse speed of sound": 1.83, "Debye temperature": 208}}, {"method": "revTPSS, from the elastic constants", "program": "VASP 6.6.1", "structure_from": "revTPSS", "calculation": "Christoffel's equation for sound", "values": {"longitudinal speed of sound": 4.03, "transverse speed of sound": 1.82, "Debye temperature": 204}}, {"method": "r²SCAN+D3, from the elastic constants", "program": "our DFT code", "structure_from": "r²SCAN+D3", "calculation": "Christoffel's equation for sound", "values": {"longitudinal speed of sound": 4.2, "transverse speed of sound": 1.85, "Debye temperature": 210}, "vCPU_hours": 0.029, "longest_run": "Our DFT code, r²SCAN+D3 relaxation in a fixed cell for the elastic constants (2 atoms, 7×7×7 k-mesh, 3 steps): 13 s on 4 vCPUs (Intel Xeon)"}, {"method": "r²SCAN+D4, from the elastic constants", "program": "our DFT code", "structure_from": "r²SCAN+D4", "calculation": "Christoffel's equation for sound", "values": {"longitudinal speed of sound": 4.21, "transverse speed of sound": 1.87, "Debye temperature": 211}, "vCPU_hours": 0.054, "longest_run": "Our DFT code, r²SCAN+D4 relaxation in a fixed cell for the elastic constants (2 atoms, 7×7×7 k-mesh, 3 steps): 23 s on 4 vCPUs (Intel Xeon)"}, {"method": "r²SCAN+rVV10, from the elastic constants", "program": "our DFT code", "structure_from": "r²SCAN+rVV10", "calculation": "Christoffel's equation for sound", "values": {"longitudinal speed of sound": 4.2, "transverse speed of sound": 1.83, "Debye temperature": 207}, "vCPU_hours": 0.063, "longest_run": "Our DFT code, r²SCAN+rVV10 relaxation in a fixed cell for the elastic constants (2 atoms, 7×7×7 k-mesh, 3 steps): 31 s on 4 vCPUs (Intel Xeon)"}, {"method": "r²SCAN, from the elastic constants", "program": "our DFT code", "structure_from": "r²SCAN", "calculation": "Christoffel's equation for sound", "values": {"longitudinal speed of sound": 4.2, "transverse speed of sound": 1.9, "Debye temperature": 214}, "vCPU_hours": 0.033, "longest_run": "Our DFT code, r²SCAN relaxation in a fixed cell for the elastic constants (2 atoms, 7×7×7 k-mesh, 3 steps): 15 s on 4 vCPUs (Intel Xeon)"}, {"method": "r²SCAN, from the elastic constants", "program": "VASP 6.6.1", "structure_from": "r²SCAN", "calculation": "Christoffel's equation for sound", "values": {"longitudinal speed of sound": 4.21, "transverse speed of sound": 1.92, "Debye temperature": 216}}, {"method": "SCAN, from the elastic constants", "program": "VASP 6.6.1", "structure_from": "SCAN", "calculation": "Christoffel's equation for sound", "values": {"longitudinal speed of sound": 4.22, "transverse speed of sound": 1.92, "Debye temperature": 217}}], "hybrid functionals": [{"method": "B3LYP, from the polycrystal's moduli", "program": "our DFT code", "structure_from": "B3LYP", "calculation": "small strains in a hybrid", "notes": ["Our DFT code strained the relaxed crystal in B3LYP. Its stresses are corrected for a coarse k-mesh by runs of r²SCAN."], "values": {"Debye temperature": 233}, "vCPU_hours": 0.15, "longest_run": "Our DFT code, B3LYP relaxation in a fixed cell for the elastic constants (2 atoms, 5×5×5 k-mesh, 1 step): 19 s on 16 vCPUs (AMD EPYC)"}, {"method": "HSE06+D3, from the polycrystal's moduli", "program": "our DFT code", "structure_from": "HSE06+D3", "calculation": "small strains in HSE06", "notes": ["Our DFT code strained the relaxed crystal in HSE06+D3. Its stresses are corrected for a coarse k-mesh by runs of r²SCAN+rVV10."], "values": {"Debye temperature": 216}, "vCPU_hours": 0.33, "longest_run": "Our DFT code, r²SCAN+rVV10 relaxation in a fixed cell for the elastic constants (2 atoms, 7×7×7 k-mesh, 3 steps): 32 s on 4 vCPUs (Intel Xeon)"}, {"method": "HSE06, from the polycrystal's moduli", "program": "our DFT code", "structure_from": "HSE06", "calculation": "small strains in HSE06", "notes": ["Our DFT code strained the relaxed crystal in HSE06. Its stresses are corrected for a coarse k-mesh by runs of r²SCAN."], "values": {"Debye temperature": 227}, "vCPU_hours": 0.13, "longest_run": "Our DFT code, r²SCAN relaxation in a fixed cell for the elastic constants (2 atoms, 7×7×7 k-mesh, 3 steps): 12 s on 4 vCPUs (Intel Xeon)"}, {"method": "HSEsol, from the polycrystal's moduli", "program": "our DFT code", "structure_from": "HSEsol", "calculation": "small strains in a hybrid", "notes": ["Our DFT code strained the relaxed crystal in HSEsol. Its stresses are corrected for a coarse k-mesh by runs of r²SCAN."], "values": {"Debye temperature": 228}, "vCPU_hours": 0.19, "longest_run": "Our DFT code, HSEsol relaxation in a fixed cell for the elastic constants (2 atoms, 5×5×5 k-mesh, 3 steps): 19 s on 16 vCPUs (Intel Xeon)"}, {"method": "PBE0, from the polycrystal's moduli", "program": "our DFT code", "structure_from": "PBE0", "calculation": "small strains in a hybrid", "notes": ["Our DFT code strained the relaxed crystal in PBE0. Its stresses are corrected for a coarse k-mesh by runs of r²SCAN."], "values": {"Debye temperature": 227}, "vCPU_hours": 0.29, "longest_run": "Our DFT code, PBE0 relaxation in a fixed cell for the elastic constants (2 atoms, 5×5×5 k-mesh, 2 steps): 47 s on 16 vCPUs (Intel Xeon)"}, {"method": "r²SCAN0, from the polycrystal's moduli", "program": "our DFT code", "structure_from": "r²SCAN0", "calculation": "small strains in a hybrid", "notes": ["Our DFT code strained the relaxed crystal in r²SCAN0. Its stresses are corrected for a coarse k-mesh by runs of r²SCAN."], "values": {"Debye temperature": 224}, "vCPU_hours": 0.16, "longest_run": "Our DFT code, r²SCAN0 relaxation in a fixed cell for the elastic constants (2 atoms, 5×5×5 k-mesh, 2 steps): 15 s on 16 vCPUs (AMD EPYC)"}, {"method": "r²SCANh, from the polycrystal's moduli", "program": "our DFT code", "structure_from": "r²SCANh", "calculation": "small strains in a hybrid", "notes": ["Our DFT code strained the relaxed crystal in r²SCANh. Its stresses are corrected for a coarse k-mesh by runs of r²SCAN."], "values": {"Debye temperature": 220}, "vCPU_hours": 0.12, "longest_run": "Our DFT code, r²SCAN relaxation in a fixed cell for the elastic constants (2 atoms, 7×7×7 k-mesh, 3 steps): 11 s on 4 vCPUs (Intel Xeon)"}]}}